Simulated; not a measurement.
{"formula": "Na2CO3·10H2O", "space_group": "Cc", "property": "electric field gradients and quadrupole couplings", "method": {"name": "r²SCAN+rVV10", "program": "dft", "known_error": "In our tests on 74 crystals, 83 quadrupole couplings of various elements lay typically 10% from the measured ones, and within 25% four times in five, though small ones can be far off."}, "notes": ["The gradients are for atoms at rest. Vzz is the tensor's principal value of largest size. A coupling is the size of eQVzz/h, for the isotope's tabulated quadrupole moment Q (Stone, IAEA, INDC(NDS)-0833, 2021). A site's number counts its element's sites in the structure's order.", "Our tests had no ²H. Where water or a CH₃, NH₃ or NH₄ group turns, a measured coupling is an average, and can be far smaller.", "The remaining notes are on the crystal's structure and ground state.", "In a crystal of molecules, the gap in r²SCAN+rVV10 was typically 35 to 45% narrower than by G₀W₀ in our tests."], "caution": "Some of these results are doubtful; see the notes after them.", "values": {"sites": {"Na1": {"Vzz_1e21_V_per_m2": -0.44, "asymmetry": 0.54, "Vzz_axis": "at 70° to its shortest bond (to O)", "isotope": "23Na", "quadrupole_coupling_size_MHz": 1.1, "highest_NQR_line_MHz": 0.578}, "Na2": {"Vzz_1e21_V_per_m2": -0.38, "asymmetry": 0.88, "Vzz_axis": "at 54° to its shortest bond (to O)", "isotope": "23Na", "quadrupole_coupling_size_MHz": 0.958, "highest_NQR_line_MHz": 0.537}, "H1": {"Vzz_1e21_V_per_m2": 3.29, "asymmetry": 0.12, "isotope": "2H", "quadrupole_coupling_size_MHz": 0.228, "highest_NQR_line_MHz": 0.177}, "H2": {"Vzz_1e21_V_per_m2": 3.16, "asymmetry": 0.11, "isotope": "2H", "quadrupole_coupling_size_MHz": 0.219, "highest_NQR_line_MHz": 0.17}, "H3": {"Vzz_1e21_V_per_m2": 3.64, "asymmetry": 0.1, "isotope": "2H", "quadrupole_coupling_size_MHz": 0.252, "highest_NQR_line_MHz": 0.195}, "H4": {"Vzz_1e21_V_per_m2": 3.05, "asymmetry": 0.12, "isotope": "2H", "quadrupole_coupling_size_MHz": 0.21, "highest_NQR_line_MHz": 0.164}, "H5": {"Vzz_1e21_V_per_m2": 3.37, "asymmetry": 0.11, "isotope": "2H", "quadrupole_coupling_size_MHz": 0.233, "highest_NQR_line_MHz": 0.181}, "H6": {"Vzz_1e21_V_per_m2": 3.66, "asymmetry": 0.11, "isotope": "2H", "quadrupole_coupling_size_MHz": 0.253, "highest_NQR_line_MHz": 0.197}, "H7": {"Vzz_1e21_V_per_m2": 2.96, "asymmetry": 0.14, "isotope": "2H", "quadrupole_coupling_size_MHz": 0.205, "highest_NQR_line_MHz": 0.161}, "H8": {"Vzz_1e21_V_per_m2": 3.04, "asymmetry": 0.12, "isotope": "2H", "quadrupole_coupling_size_MHz": 0.21, "highest_NQR_line_MHz": 0.164}, "H9": {"Vzz_1e21_V_per_m2": 3.15, "asymmetry": 0.1, "isotope": "2H", "quadrupole_coupling_size_MHz": 0.217, "highest_NQR_line_MHz": 0.169}, "H10": {"Vzz_1e21_V_per_m2": 3.97, "asymmetry": 0.08, "isotope": "2H", "quadrupole_coupling_size_MHz": 0.274, "highest_NQR_line_MHz": 0.212}, "H11": {"Vzz_1e21_V_per_m2": 3.57, "asymmetry": 0.12, "isotope": "2H", "quadrupole_coupling_size_MHz": 0.246, "highest_NQR_line_MHz": 0.192}, "H12": {"Vzz_1e21_V_per_m2": 3.2, "asymmetry": 0.14, "isotope": "2H", "quadrupole_coupling_size_MHz": 0.221, "highest_NQR_line_MHz": 0.174}, "H13": {"Vzz_1e21_V_per_m2": 3.12, "asymmetry": 0.14, "isotope": "2H", "quadrupole_coupling_size_MHz": 0.216, "highest_NQR_line_MHz": 0.17}, "H14": {"Vzz_1e21_V_per_m2": 3.66, "asymmetry": 0.1, "isotope": "2H", "quadrupole_coupling_size_MHz": 0.253, "highest_NQR_line_MHz": 0.196}, "H15": {"Vzz_1e21_V_per_m2": 4.0, "asymmetry": 0.1, "isotope": "2H", "quadrupole_coupling_size_MHz": 0.277, "highest_NQR_line_MHz": 0.215}, "H16": {"Vzz_1e21_V_per_m2": 3.02, "asymmetry": 0.12, "isotope": "2H", "quadrupole_coupling_size_MHz": 0.209, "highest_NQR_line_MHz": 0.163}, "H17": {"Vzz_1e21_V_per_m2": 3.37, "asymmetry": 0.1, "isotope": "2H", "quadrupole_coupling_size_MHz": 0.233, "highest_NQR_line_MHz": 0.18}, "H18": {"Vzz_1e21_V_per_m2": 3.88, "asymmetry": 0.12, "isotope": "2H", "quadrupole_coupling_size_MHz": 0.268, "highest_NQR_line_MHz": 0.209}, "H19": {"Vzz_1e21_V_per_m2": 3.21, "asymmetry": 0.14, "isotope": "2H", "quadrupole_coupling_size_MHz": 0.222, "highest_NQR_line_MHz": 0.174}, "H20": {"Vzz_1e21_V_per_m2": 3.33, "asymmetry": 0.12, "isotope": "2H", "quadrupole_coupling_size_MHz": 0.23, "highest_NQR_line_MHz": 0.18}, "C": {"Vzz_1e21_V_per_m2": 3.05, "asymmetry": 0.1}, "O1": {"Vzz_1e21_V_per_m2": -12.4, "asymmetry": 0.87, "isotope": "17O", "quadrupole_coupling_size_MHz": 7.68, "highest_NQR_line_MHz": 2.08}, "O2": {"Vzz_1e21_V_per_m2": -12.4, "asymmetry": 0.89, "isotope": "17O", "quadrupole_coupling_size_MHz": 7.65, "highest_NQR_line_MHz": 2.06}, "O3": {"Vzz_1e21_V_per_m2": -12.2, "asymmetry": 0.89, "isotope": "17O", "quadrupole_coupling_size_MHz": 7.55, "highest_NQR_line_MHz": 2.03}, "O4": {"Vzz_1e21_V_per_m2": -12.6, "asymmetry": 0.9, "isotope": "17O", "quadrupole_coupling_size_MHz": 7.82, "highest_NQR_line_MHz": 2.1}, "O5": {"Vzz_1e21_V_per_m2": -11.8, "asymmetry": 0.93, "isotope": "17O", "quadrupole_coupling_size_MHz": 7.33, "highest_NQR_line_MHz": 1.96}, "O6": {"Vzz_1e21_V_per_m2": -13.0, "asymmetry": 0.84, "isotope": "17O", "quadrupole_coupling_size_MHz": 8.06, "highest_NQR_line_MHz": 2.19}, "O7": {"Vzz_1e21_V_per_m2": -12.5, "asymmetry": 0.88, "isotope": "17O", "quadrupole_coupling_size_MHz": 7.75, "highest_NQR_line_MHz": 2.09}, "O8": {"Vzz_1e21_V_per_m2": 12.0, "asymmetry": 0.97, "isotope": "17O", "quadrupole_coupling_size_MHz": 7.43, "highest_NQR_line_MHz": 1.97}, "O9": {"Vzz_1e21_V_per_m2": -13.6, "asymmetry": 0.87, "isotope": "17O", "quadrupole_coupling_size_MHz": 8.44, "highest_NQR_line_MHz": 2.28}, "O10": {"Vzz_1e21_V_per_m2": 11.7, "asymmetry": 0.97, "isotope": "17O", "quadrupole_coupling_size_MHz": 7.24, "highest_NQR_line_MHz": 1.92}, "O11": {"Vzz_1e21_V_per_m2": -13.4, "asymmetry": 0.85, "isotope": "17O", "quadrupole_coupling_size_MHz": 8.32, "highest_NQR_line_MHz": 2.25}, "O12": {"Vzz_1e21_V_per_m2": -11.8, "asymmetry": 0.93, "isotope": "17O", "quadrupole_coupling_size_MHz": 7.32, "highest_NQR_line_MHz": 1.96}, "O13": {"Vzz_1e21_V_per_m2": -12.0, "asymmetry": 0.98, "isotope": "17O", "quadrupole_coupling_size_MHz": 7.42, "highest_NQR_line_MHz": 1.97}}}, "structure": {"cell": {"a": 12.494, "b": 8.621, "c": 12.451, "beta": 115.05}, "sites": [["Na", "4a", -0.0016, 0.0373, -0.0029], ["Na", "4a", 0.2347, 0.4618, 0.7462], ["H", "4a", 0.0034, 0.4613, 0.2562], ["H", "4a", 0.0283, 0.2045, 0.6569], ["H", "4a", 0.0524, 0.369, 0.9349], ["H", "4a", 0.0518, 0.2545, 0.1898], ["H", "4a", 0.0995, 0.3828, 0.4968], ["H", "4a", 0.1373, 0.1149, 0.2427], ["H", "4a", 0.1356, 0.2331, 0.8526], ["H", "4a", 0.1588, 0.2836, 0.0344], ["H", "4a", 0.1839, 0.2442, 0.5619], ["H", "4a", 0.1966, 0.1226, 0.7964], ["H", "4a", 0.2461, 0.0125, 0.6517], ["H", "4a", 0.2546, 0.0187, 0.5303], ["H", "4a", 0.2614, 0.3706, 0.4704], ["H", "4a", 0.3022, 0.2237, 0.2131], ["H", "4a", 0.2917, 0.2627, 0.3874], ["H", "4a", 0.3483, 0.3262, 0.1375], ["H", "4a", 0.429, 0.2146, 0.0468], ["H", "4a", 0.4465, 0.2677, 0.851], ["H", "4a", 0.4732, 0.385, 0.7732], ["H", "4a", 0.4757, 0.0186, 0.6212], ["C", "4a", 0.3754, 0.0066, 0.8906], ["O", "4a", 0.0375, 0.4502, 0.1984], ["O", "4a", 0.0554, 0.1399, 0.1913], ["O", "4a", 0.0884, 0.2669, 0.9588], ["O", "4a", 0.1578, 0.2226, 0.7853], ["O", "4a", 0.1804, 0.3582, 0.5538], ["O", "4a", 0.2035, 0.0468, 0.5696], ["O", "4a", 0.2838, 0.3162, 0.1633], ["O", "4a", 0.2906, 0.061, 0.3028], ["O", "4a", 0.3016, 0.3682, 0.4171], ["O", "4a", 0.3643, 0.0348, 0.9862], ["O", "4a", 0.4335, 0.3757, 0.8264], ["O", "4a", 0.4546, 0.3156, 0.0857], ["O", "4a", 0.47, 0.0471, 0.8803]], "relaxed_in": "r²SCAN+rVV10", "starting_structure": "a measured one from the Crystallography Open Database"}, "ground_state": {"method": "r²SCAN+rVV10", "program": "dft", "energy_above_hull_meV_per_atom": 0, "magnetic_order": "none"}, "notes_on_the_results": {"notes": ["Where the asymmetry is near 1, Vzz's sign and axis say little."]}, "run_times": {"this_property": ["r²SCAN+rVV10 single point with electric field gradients (72 atoms, 75 k-points): 50 s on 16 vCPUs (Intel Xeon)."]}}